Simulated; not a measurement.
{"film": "amorphous In–Ga–Zn oxide (In:Ga:Zn = 2:1:3)", "defect": "one H in an oxygen vacancy", "method": "Plane-wave PAW DFT in VASP 6.6.1, with the potentials In_d, Ga_d_GW, Zn, O and H, at 450 eV, in a periodic amorphous cell of about 72 metal atoms, made self-consistent at the one k-point (¼, ¼, ¼). Each run begins with a rough one in PBEsol, which in a charged cell gives a BRMIX warning, as it starts from neutral atoms. Every run is a single point at a structure that r²SCAN relaxed in our DFT code, in a cell that a learned potential had quenched. A defect's structure is a minimum from a search about one site. It needn't be the lowest there, nor its charge the stable one. The cell has one defect for about 100 O, and a uniform background cancels any charge. Its O are matched to the perfect film's by the least movement, which also names any vacant site, and a distance from the defect is from the nearest of that site and its H. r²SCAN and LAK are meta-GGAs, and HSE06 is a screened hybrid. A quadrupole coupling, as NMR sees it, is C_Q = eQV_zz/h, where V_zz is the largest principal value in size of the electric field gradient at the nucleus, with the atoms at rest and no spin. η is that tensor's asymmetry, from 0 to 1, and near 1 the sign of C_Q means little. Q is 2.85783 for ²H, −25.58 for ¹⁷O, 772 for ¹¹⁵In, 107 for ⁷¹Ga and 122 for ⁶⁷Zn, in mb (Pyykkö, Mol. Phys. 116, 1328, 2018), the last good to 8%. The cores are frozen, so their polarisation is left out. The atoms described are any H, any hydroxyl's O, the nearest metal to any H on metal and, where electrons are trapped, the nearby metal or pair of metals whose spheres gain most s electrons in r²SCAN. Beside an H, those must also match the metals that hold the electrons in our DFT code. If that leaves no O or no metal, the most changed one is added, which is that within 4 Å whose 1s level the defect moves most, up or down. In, Ga and Zn count as bonded to O within 2.65, 2.35 and 2.5 Å, and to H within 2.45, 2.2 and 2.25, and H to O within 1.3.", "film's_making": "The film is modelled by 7 cubic, periodic and stoichiometric cells of 162 atoms, with no surface and no hydrogen of their own. A learned potential cooled each from a melt, at 10 K/ps from 1,900 to 700 K, at no pressure. 3 more of this film's cells were dropped for beginning to crystallise. r²SCAN relaxed the cells to zero pressure, though a cube keeps a shear stress of about 1 GPa, and aged them: it put a vacancy (neutral, and +2) or a proton at each O, or a hydride beside each metal atom, relaxed, undid that and relaxed again, and kept any form that was over 0.04 eV lower with no O–O or metal–metal bond. A wider search can still find lower ones. A sputtered or ALD film isn't made so, and its structure may differ.", "known_errors": "Against PySCF's r²SCAN with all electrons in 11 small molecules, the gradients at In, Ga and Zn were on average 10 to 12% too small with the usual potentials, and 2 to 4% with semicore ones, which free the next s and p shells. With either they were about 4% too small at O, and 3% too large at H. In four cells of amorphous InGaZnO₄, semicore potentials raised In's by 10%, Ga's by 9% and Zn's by 4%. No value here is corrected for that. In five defects' cells with the usual potentials, a cutoff of 600 eV or four k-points moved an element's in r²SCAN by under 1% on average. No larger cell was tried, and no second code has repeated a film.", "lab_check": "Against seven measured couplings of Zn, Ga and O in crystalline oxides and hydroxides, r²SCAN's median miss was 20%, which misses our bar of 15%, LAK's 20% and HSE06's 18%. r²SCAN's were 20 to 26% too small at three Ga, 43% at the one Zn, and up to 17% too large at three O. With semicore potentials, which we tried afterwards, its median miss was 18%. We found none at In or H, or in a film.", "series": "Quadrupole couplings: single H atoms in oxygen vacancies in amorphous In–Ga–Zn oxide (In:Ga:Zn = 2:1:3)", "cell": {"name": "cell 6, site 136", "atoms_with_no_defect": "In24 Ga12 Zn36 O90", "side_Å": 12.56, "film's_density_g/cm³": 6.06}, "charge": "+1", "hydrogen_is": "H on metal", "metals_about_the_vacant_site_in_the_perfect_film": "In3Zn2", "atoms_within_4_Å_of_the_defect_or_described_below,_by_their_numbers_in_this_cell,_xyz_in_Å": "the vacant site: -1.82 -2.09 -2.42; H 161: 0.00 0.00 0.00; O 132: -1.76 -0.99 -1.28; O 125: -2.51 -2.51 -3.89; In 14: 0.87 -0.58 1.47; Zn 67: -0.13 -0.32 -1.99; Zn 48: -1.87 -2.63 -0.32; In 0: -2.70 -0.32 -3.35; Zn 64: -2.06 0.78 -0.27; In 18: -1.16 -4.16 -3.19; O 148: -0.59 -3.82 -1.20; In 2: -4.15 -2.95 -2.43; O 154: -0.52 0.80 2.46; O 82: 0.86 1.35 -2.18; O 100: -0.67 -0.22 -4.05; O 127: 2.66 0.40 0.75; O 83: 1.58 -1.38 -1.87; O 74: -4.51 -0.94 -2.40; In 22: 2.59 0.56 -1.32; O 75: -3.12 -4.77 -2.66; O 144: -1.42 2.67 0.17; O 90: -3.92 -2.84 -0.32; O 107: 1.19 -2.62 1.10; O 88: 0.75 -3.38 -4.04; Zn 37: 1.13 -3.03 -0.79; Ga 28: -0.59 2.64 2.15; Ga 24: -2.66 -3.19 -5.68; O 109: -2.64 1.38 -2.11; Zn 60: 2.46 2.07 1.78; O 143: -0.95 -1.82 3.06; O 155: -3.56 0.53 0.87; Zn 59: -1.41 2.87 -1.87; O 108: 1.02 3.27 1.50; Ga 29: 1.74 -1.88 -3.65; Zn 50: -0.64 -0.97 -5.83; O 152: 1.90 -0.85 3.39", "nuclei": [{"nucleus": "²H of atom 161", "is": "an H on metal", "neighbours_(and_how_many_O_each_metal_has)": "In at 1.80 Å (4 O), Zn at 2.02 Å (4 O), Zn at 2.21 Å (4 O); nearest O at 2.39 and 2.64 Å", "C_Q_MHz": {"r²SCAN": 0.054, "LAK": 0.057, "HSE06": 0.056}, "η": {"r²SCAN": 0.26, "LAK": 0.26, "HSE06": 0.28}}, {"nucleus": "¹⁷O of atom 125", "is": "the most changed O within 4 Å", "neighbours_(and_how_many_O_each_metal_has)": "Ga at 1.92 Å (4 O), In at 2.24 Å (5 O), In at 2.24 Å (6 O), In at 2.27 Å (6 O)", "from_the_defect_Å": 1.68, "in_the_perfect_film": "Ga at 1.91 Å (4 O), In at 2.16 Å (6 O), In at 2.19 Å (6 O), In at 2.30 Å (6 O)", "moved_from_there_Å": 1.3, "in_the_perfect_film_in_r²SCAN": {"C_Q_MHz": 2.99, "η": 0.68}, "C_Q_MHz": {"r²SCAN": 2.62, "LAK": 2.58, "HSE06": 2.69}, "η": {"r²SCAN": 0.83, "LAK": 0.78, "HSE06": 0.87}}, {"nucleus": "¹¹⁵In of atom 14", "is": "the nearest metal to an H on metal", "neighbours": "O at 2.10, 2.16, 2.19 and 2.20 Å; H at 1.80 Å; nearest metal Zn at 3.10 Å", "from_the_defect_Å": 1.8, "in_the_perfect_film": "O at 2.08, 2.13, 2.14, 2.17, 2.31 and 2.50 Å; nearest metal Ga at 3.13 Å", "moved_from_there_Å": 0.26, "in_the_perfect_film_in_r²SCAN": {"C_Q_MHz": 162, "η": 0.72}, "C_Q_MHz": {"r²SCAN": -227, "LAK": -228, "HSE06": -238}, "η": {"r²SCAN": 0.97, "LAK": 0.96, "HSE06": 0.97}}], "other_atoms_within_4_Å": {"columns": "the atom (and its neighbours), its distance from the defect in Å, C_Q in MHz in the perfect film in r²SCAN, the same here in r²SCAN, LAK and HSE06, and η here in r²SCAN", "rows": ["O 132 (InZn3) 1.58 2.28 -3.22 -3.12 -3.28 0.59", "Zn 67 (4 O and 1 H, was 5 O) 2.02 16.5 -27.4 -27.8 -28.6 0.33", "Zn 48 (4 O, was 5 O) 2.17 11.4 38.4 39.1 38.9 0.34", "In 0 (6 O) 2.18 -102 139 137 145 0.31", "Zn 64 (4 O and 1 H, was 4 O) 2.22 15.0 20.5 21.0 20.8 0.31", "In 18 (6 O) 2.31 145 -129 -127 -137 0.40", "O 148 (InZn3) 2.45 1.07 -1.94 -1.81 -2.07 0.63", "In 2 (5 O, was 6 O) 2.49 177 -221 -221 -234 0.55", "O 154 (InGa2) 2.64 4.81 5.01 4.70 5.22 0.39", "O 82 (In2Zn2) 2.71 -2.55 2.53 2.33 2.66 0.80", "O 100 (In2Zn2) 2.73 3.32 2.90 2.65 3.06 0.86", "O 127 (In2Zn2) 2.79 3.73 -3.27 -3.15 -3.41 0.84", "O 83 (InGaZn2) 2.81 2.07 -2.20 -2.17 -2.30 0.71", "O 74 (In3, was In3Zn) 2.93 -2.68 5.02 4.66 5.32 0.56", "In 22 (5 O) 2.96 121 147 146 156 0.15", "O 75 (In3) 2.99 5.21 5.35 4.92 5.64 0.57", "O 144 (InGaZn2) 3.03 4.37 4.75 4.49 4.94 0.30", "O 90 (In2Zn2) 3.07 -2.94 -2.70 -2.68 -2.70 0.57", "O 107 (InZn2) 3.08 3.15 3.24 2.99 3.39 0.80", "O 88 (InGa2Zn) 3.30 3.20 3.28 3.12 3.42 0.92", "Zn 37 (4 O) 3.33 16.0 16.4 16.7 16.8 0.11", "Ga 28 (5 O) 3.45 -22.5 -20.2 -20.4 -21.0 0.68", "Ga 24 (4 O) 3.54 -21.3 -18.5 -18.6 -19.4 0.44", "O 109 (InZn3) 3.58 2.87 3.07 2.94 3.18 0.48", "Zn 60 (4 O) 3.67 26.7 25.9 26.3 26.1 0.48", "O 143 (InGa2, was In2Ga2) 3.69 -3.51 -3.81 -3.56 -3.95 0.90", "O 155 (Zn4) 3.70 2.56 -1.86 -1.78 1.89 0.97", "Zn 59 (4 O, was 5 O) 3.71 -31.3 -34.6 -35.0 -36.1 0.95", "O 108 (Ga2Zn) 3.74 5.14 5.32 5.00 5.53 0.21", "Ga 29 (4 O) 3.77 15.8 17.3 17.4 18.0 0.71", "Zn 50 (4 O) 3.77 -19.3 -17.6 -18.0 -18.3 0.41", "O 152 (In4) 3.98 -2.37 -2.25 -2.10 -2.36 0.59"]}, "run_times": ["r²SCAN ground state, with core levels and field gradients, in VASP, 2 runs (162 atoms): 582 to 612 s each on 16 vCPUs (Intel Xeon).", "LAK ground state, with core levels and field gradients, in VASP (162 atoms): 799 s on 16 vCPUs (AMD EPYC).", "HSE06 ground state, with core levels and field gradients, in VASP (162 atoms): 2,379 s on 16 vCPUs (Intel Xeon)."]}